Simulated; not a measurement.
{"formula": "NaAg2CeCl6", "space_group": "P2_1/c", "property": "Bader charges", "method": {"name": "r²SCAN+U (U = 1 eV on Ce), with Bader's analysis of the density", "program": "our DFT code", "known_error": "In our tests on over 100 crystals, our DFT code's and VASP's mean charges of an element differed by 0.01 e in the median, and by about 0.3 e at most, in perchlorates, where our DFT code's match a calculation with all the electrons."}, "notes": ["A Bader charge is not an oxidation state: in a salt it's usually smaller, and in an alloy it also counts how the atoms share the space.", "Our own script averages the atoms' charges, and gives any maximum of the density on a bond between two like atoms of a non-metal or metalloid to those atoms.", "The remaining notes are on the crystal's structure and ground state.", "In our tests on UO₂, CeO₂ and CeF₃, the gap in r²SCAN+U was about 1 to 3 eV too narrow (against the measured gaps in Chen and Kaltsoyannis, J. Phys. Chem. C 126, 11426, 2022; Lukens et al., Chemical Science, 2023; and Itoh et al., Journal of Luminescence, 2009).", "r²SCAN+U can choose the wrong magnetic order, or give one to a crystal that really has none."], "caution": "The crystal's structure or ground state is in some doubt; see the notes after the results.", "values": {"mean_charges_e": {"Na": 0.89, "Ag": 0.63, "Ce": 2.1, "Cl": -0.71}, "mean_basin_volumes_Å3": {"Na": 9.3, "Ag": 21.7, "Ce": 20.1, "Cl": 30.6}}, "structure": {"cell": {"a": 6.988, "b": 7.071, "c": 12.471, "beta": 123.65}, "sites": [["Na", "2a", 0, 0, 0], ["Ag", "4e", 0.252, 0.0611, 0.7456], ["Ce", "2d", 0.5, 0, 0.5], ["Cl", "4e", 0.1196, 0.1011, 0.2542], ["Cl", "4e", 0.2312, 0.6662, 0.0716], ["Cl", "4e", 0.4216, 0.1645, 0.0819]], "relaxed_in": "r²SCAN+U (U = 1 eV on Ce)", "starting_structure": "a calculated one from the Alexandria database"}, "ground_state": {"method": "r²SCAN+U", "program": "our DFT code", "energy_above_hull_meV_per_atom": 46, "magnetic_order": "ferromagnetic", "kind_of_order_is_decided_in_this_method": false}, "notes_on_the_results": {"notes": ["The remaining notes are on the crystal's structure and ground state.", "The magnetic order is undecided, since the lowest states are too close to rank with confidence."]}, "run_times": {"this_property": ["Our DFT code, r²SCAN+U single point with Bader charges (20 atoms, 72 k-points, spin-polarised): 50 s on 16 vCPUs (Intel Xeon)."]}}